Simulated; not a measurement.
{"material": "amorphous Zn₀.₆Ho₀.₄O₁.₂ on GaN", "family": "amorphous insulators on GaN and silicon carbide", "design": {"channel": "GaN", "host": "Zn", "guest": "Ho", "share": 0.4, "nitrogen": 0}, "what": "one periodic stack of amorphous Zn₀.₆Ho₀.₄O₁.₂ and GaN(0001), with two interfaces", "formula": "Ga120Ho22Zn33H18N120O75", "method": "Quenched from the melt with the learned potential PET-MAD, and partly relaxed in r²SCAN (our DFT code) with the channel's inner planes held. The barriers use this stack's line-up, HSE06 edges for the channel, and dielectric-dependent PBE0 edges for the vibrating glass. The channel is two mirrored halves, whose backs are capped with hydrogen and face each other across a gap.", "check_against_measurements": {"summary": "Barriers for holes were compared with 18 photoemission values from three groups, mostly of simple oxides on GaN. A change of insulator within one group's values was 0.63 eV off, against 1.03 eV for predicting no change, but among the metal oxides alone it was hardly better than predicting no change. Barriers for electrons failed the same check (1.6 eV off, no better than no change), and oxynitrides, the interface's own dipole and the other properties are unchecked.", "properties": {"barrier for holes": {"bar": "missed, with an error in a change of 0.63 eV, where 0.5 was allowed and predicting no change gives 1.03", "least_change_taken_as_resolved": "0.65 eV"}}, "failed": {"barrier for electrons": "an error in a change of 1.63 eV, against a bar of 0.50 and 1.60 for predicting no change"}}, "known_limit": "Against 12 measured cases on GaN and SiC, ten of this method's conduction edges were within about 0.8 eV, as often high as low. MgO's was about 3 eV too low, and that of an oxide of Al and Ti 1.5 eV too high. So a change in the barrier for electrons between insulators was no better than predicting none. Where our DFT code holds a lanthanide's 4f shell in the core, it uses pslibrary's PAW files with an added f projector. That projector was set by agreement with VASP, so a repeat in VASP isn't wholly independent.", "caveats": ["The learned potential treated Ho as Y. DFT has Ho with its 4f shell in the core, so the edges leave out any 4f levels.", "By our own rule, a cell is partly crystallised if its cations' strongest Bragg peak is over half a perfect crystal's. Glassy ones have 0.15 to 0.4 of it, and some lie between.", "The hybrid's gaps of these glasses can miss those of real films by about 2 eV either way. Silica's is 9.9 eV against a measured 8.9 (Afanas'ev and Stesmans, 2000), and MgO's barriers on GaN are 2.3 eV for holes and 0.1 for electrons, against a measured 1.2 and 2.8 (Supardan and colleagues, 2019)."], "against_photoemission": "This very pair wasn't compared. In the check's ZnO on GaN, the barrier for holes is 0.71 eV below one group's measured value. This design may miss by another amount.", "quench_ps": 14.1, "partly_crystallised": false, "strongest_bragg_peak_of_the_cations": 0.314, "barriers_ev": {"electrons": 0.239, "holes": 0.753}, "r2scan_gap_at_one_k_point_ev": 2.253, "largest_force_left_ev_angstrom": 0.051, "structure_from_learned_potential": {"lattice_angstrom": [[9.567, 5.524, 0.0], [-9.567, 5.524, 0.0], [0.0, 0.0, 47.747]], "sites_fractional": [["Ga", 0.002, 0.5038, 0.5893], ["Ga", 0.1631, 0.8335, 0.5865], ["Ga", 0.0015, 0.0036, 0.5878], ["Ga", 0.17, 0.3379, 0.5885], ["Ga", 0.3339, 0.669, 0.5874], ["Ga", 0.335, 0.1691, 0.5867], ["Ga", 0.5031, 0.5044, 0.5872], ["Ga", 0.6667, 0.8365, 0.5876], ["Ga", 0.5025, 0.003, 0.586], ["Ga", 0.6663, 0.3362, 0.5869], ["Ga", 0.8353, 0.6722, 0.5884], ["Ga", 0.8361, 0.1716, 0.5879], ["N", 0.1666, 0.6678, 0.5742], ["N", 0.333, 0.0011, 0.5739], ["N", 0.1678, 0.1703, 0.5745], ["N", 0.3354, 0.5028, 0.5744], ["N", 0.5004, 0.8346, 0.5737], ["N", 0.5002, 0.3366, 0.5737], ["N", 0.6685, 0.6704, 0.5743], ["N", 0.8346, 0.0034, 0.5747], ["N", 0.6696, 0.171, 0.5738], ["N", 0.8356, 0.5044, 0.5751], ["N", 0.9988, 0.8369, 0.5737], ["N", 0.0036, 0.338, 0.5749], ["Ga", 0.1664, 0.6663, 0.5334], ["Ga", 0.3331, 1.0, 0.5331], ["Ga", 0.1666, 0.1672, 0.5335], ["Ga", 0.3334, 0.5001, 0.5334], ["Ga", 0.5001, 0.8331, 0.5331], ["Ga", 0.5001, 0.3339, 0.533], ["Ga", 0.6672, 0.6672, 0.5334], ["Ga", 0.8335, 0.0004, 0.5336], ["Ga", 0.6675, 0.1674, 0.5331], ["Ga", 0.8342, 0.501, 0.5338], ["Ga", 0.9994, 0.8337, 0.5331], ["Ga", 0.0006, 0.3343, 0.5338], ["N", 0.0, 0.5, 0.5198], ["N", 0.1667, 0.8333, 0.5198], ["N", 0.0, 0.0, 0.5198], ["N", 0.1667, 0.3333, 0.5198], ["N", 0.3333, 0.6667, 0.5198], ["N", 0.3333, 0.1667, 0.5198], ["N", 0.5, 0.5, 0.5198], ["N", 0.6667, 0.8333, 0.5198], ["N", 0.5, 0.0, 0.5198], ["N", 0.6667, 0.3333, 0.5198], ["N", 0.8333, 0.6667, 0.5198], ["N", 0.8333, 0.1667, 0.5198], ["Ga", 0.0, 0.5, 0.4788], ["Ga", 0.1667, 0.8333, 0.4788], ["Ga", 0.0, 0.0, 0.4788], ["Ga", 0.1667, 0.3333, 0.4788], ["Ga", 0.3333, 0.6667, 0.4788], ["Ga", 0.3333, 0.1667, 0.4788], ["Ga", 0.5, 0.5, 0.4788], ["Ga", 0.6667, 0.8333, 0.4788], ["Ga", 0.5, 0.0, 0.4788], ["Ga", 0.6667, 0.3333, 0.4788], ["Ga", 0.8333, 0.6667, 0.4788], ["Ga", 0.8333, 0.1667, 0.4788], ["N", 0.1667, 0.6667, 0.4654], ["N", 0.3333, 1.0, 0.4654], ["N", 0.1667, 0.1667, 0.4654], ["N", 0.3333, 0.5, 0.4654], ["N", 0.5, 0.8333, 0.4654], ["N", 0.5, 0.3333, 0.4654], ["N", 0.6667, 0.6667, 0.4654], ["N", 0.8333, 1.0, 0.4654], ["N", 0.6667, 0.1667, 0.4654], ["N", 0.8333, 0.5, 0.4654], ["N", 0.0, 0.8333, 0.4654], ["N", 1.0, 0.3333, 0.4654], ["Ga", 0.1667, 0.6667, 0.4244], ["Ga", 0.3333, 1.0, 0.4244], ["Ga", 0.1667, 0.1667, 0.4244], ["Ga", 0.3333, 0.5, 0.4244], ["Ga", 0.5, 0.8333, 0.4244], ["Ga", 0.5, 0.3333, 0.4244], ["Ga", 0.6667, 0.6667, 0.4244], ["Ga", 0.8333, 1.0, 0.4244], ["Ga", 0.6667, 0.1667, 0.4244], ["Ga", 0.8333, 0.5, 0.4244], ["Ga", 0.0, 0.8333, 0.4244], ["Ga", 1.0, 0.3333, 0.4244], ["N", 0.0, 0.5, 0.411], ["N", 0.1667, 0.8333, 0.411], ["N", 0.0, 0.0, 0.411], ["N", 0.1667, 0.3333, 0.411], ["N", 0.3333, 0.6667, 0.411], ["N", 0.3333, 0.1667, 0.411], ["N", 0.5, 0.5, 0.411], ["N", 0.6667, 0.8333, 0.411], ["N", 0.5, 0.0, 0.411], ["N", 0.6667, 0.3333, 0.411], ["N", 0.8333, 0.6667, 0.411], ["N", 0.8333, 0.1667, 0.411], ["Ga", 0.0, 0.5, 0.3701], ["Ga", 0.1667, 0.8333, 0.3701], ["Ga", 0.0, 0.0, 0.3701], ["Ga", 0.1667, 0.3333, 0.3701], ["Ga", 0.3333, 0.6667, 0.3701], ["Ga", 0.3333, 0.1667, 0.3701], ["Ga", 0.5, 0.5, 0.3701], ["Ga", 0.6667, 0.8333, 0.3701], ["Ga", 0.5, 0.0, 0.3701], ["Ga", 0.6667, 0.3333, 0.3701], ["Ga", 0.8333, 0.6667, 0.3701], ["Ga", 0.8333, 0.1667, 0.3701], ["N", 0.1667, 0.6667, 0.3566], ["N", 0.3333, 1.0, 0.3566], ["N", 0.1667, 0.1667, 0.3566], ["N", 0.3333, 0.5, 0.3566], ["N", 0.5, 0.8333, 0.3566], ["N", 0.5, 0.3333, 0.3566], ["N", 0.6667, 0.6667, 0.3566], ["N", 0.8333, 1.0, 0.3566], ["N", 0.6667, 0.1667, 0.3566], ["N", 0.8333, 0.5, 0.3566], ["N", 0.0, 0.8333, 0.3566], ["N", 1.0, 0.3333, 0.3566], ["H", 0.3333, 1.0, 0.3353], ["H", 0.1667, 0.1667, 0.3353], ["H", 0.3333, 0.5, 0.3353], ["H", 0.5, 0.8333, 0.3353], ["H", 0.6667, 0.6667, 0.3353], ["H", 0.6667, 0.1667, 0.3353], ["H", 0.8333, 0.5, 0.3353], ["H", 0.0, 0.8333, 0.3353], ["H", 1.0, 0.3333, 0.3353], ["Ga", 0.9953, 0.4983, 0.9989], ["Ga", 0.1645, 0.8334, 0.001], ["Ga", 0.001, 0.9985, 0.0006], ["Ga", 0.1706, 0.336, 0.9995], ["Ga", 0.3283, 0.6705, 0.0007], ["Ga", 0.3312, 0.1617, 0.9965], ["Ga", 0.4997, 0.4979, 0.9997], ["Ga", 0.6661, 0.8323, 0.0075], ["Ga", 0.5019, 0.0011, 0.9981], ["Ga", 0.6633, 0.3316, 0.0012], ["Ga", 0.8341, 0.6667, 0.0011], ["Ga", 0.8376, 0.1673, 0.9979], ["N", 0.1606, 0.664, 0.014], ["N", 0.3362, 0.0002, 0.0129], ["N", 0.1688, 0.1674, 0.0126], ["N", 0.3348, 0.5044, 0.013], ["N", 0.4996, 0.835, 0.0134], ["N", 0.4952, 0.3295, 0.0131], ["N", 0.6649, 0.6648, 0.0141], ["N", 0.8333, 0.001, 0.0135], ["N", 0.6699, 0.1656, 0.0124], ["N", 0.83, 0.4975, 0.014], ["N", 0.9983, 0.8334, 0.0147], ["N", 0.0011, 0.3332, 0.0124], ["Ga", 0.1651, 0.666, 0.0545], ["Ga", 0.334, 0.0009, 0.0537], ["Ga", 0.1683, 0.1673, 0.0537], ["Ga", 0.3335, 0.5004, 0.054], ["Ga", 0.498, 0.8339, 0.055], ["Ga", 0.4986, 0.3318, 0.054], ["Ga", 0.6664, 0.6644, 0.0553], ["Ga", 0.8355, 0.0025, 0.055], ["Ga", 0.6673, 0.1663, 0.0537], ["Ga", 0.8335, 0.4994, 0.0545], ["Ga", 0.0002, 0.8334, 0.0548], ["Ga", 0.0004, 0.3338, 0.0536], ["N", 0.0, 0.5, 0.0678], ["N", 0.1667, 0.8333, 0.0678], ["N", 0.0, 0.0, 0.0678], ["N", 0.1667, 0.3333, 0.0678], ["N", 0.3333, 0.6667, 0.0678], ["N", 0.3333, 0.1667, 0.0678], ["N", 0.5, 0.5, 0.0678], ["N", 0.6667, 0.8333, 0.0678], ["N", 0.5, 0.0, 0.0678], ["N", 0.6667, 0.3333, 0.0678], ["N", 0.8333, 0.6667, 0.0678], ["N", 0.8333, 0.1667, 0.0678], ["Ga", 0.0, 0.5, 0.1088], ["Ga", 0.1667, 0.8333, 0.1088], ["Ga", 0.0, 0.0, 0.1088], ["Ga", 0.1667, 0.3333, 0.1088], ["Ga", 0.3333, 0.6667, 0.1088], ["Ga", 0.3333, 0.1667, 0.1088], ["Ga", 0.5, 0.5, 0.1088], ["Ga", 0.6667, 0.8333, 0.1088], ["Ga", 0.5, 0.0, 0.1088], ["Ga", 0.6667, 0.3333, 0.1088], ["Ga", 0.8333, 0.6667, 0.1088], ["Ga", 0.8333, 0.1667, 0.1088], ["N", 0.1667, 0.6667, 0.1222], ["N", 0.3333, 1.0, 0.1222], ["N", 0.1667, 0.1667, 0.1222], ["N", 0.3333, 0.5, 0.1222], ["N", 0.5, 0.8333, 0.1222], ["N", 0.5, 0.3333, 0.1222], ["N", 0.6667, 0.6667, 0.1222], ["N", 0.8333, 1.0, 0.1222], ["N", 0.6667, 0.1667, 0.1222], ["N", 0.8333, 0.5, 0.1222], ["N", 0.0, 0.8333, 0.1222], ["N", 1.0, 0.3333, 0.1222], ["Ga", 0.1667, 0.6667, 0.1632], ["Ga", 0.3333, 1.0, 0.1632], ["Ga", 0.1667, 0.1667, 0.1632], ["Ga", 0.3333, 0.5, 0.1632], ["Ga", 0.5, 0.8333, 0.1632], ["Ga", 0.5, 0.3333, 0.1632], ["Ga", 0.6667, 0.6667, 0.1632], ["Ga", 0.8333, 1.0, 0.1632], ["Ga", 0.6667, 0.1667, 0.1632], ["Ga", 0.8333, 0.5, 0.1632], ["Ga", 0.0, 0.8333, 0.1632], ["Ga", 1.0, 0.3333, 0.1632], ["N", 0.0, 0.5, 0.1766], ["N", 0.1667, 0.8333, 0.1766], ["N", 0.0, 0.0, 0.1766], ["N", 0.1667, 0.3333, 0.1766], ["N", 0.3333, 0.6667, 0.1766], ["N", 0.3333, 0.1667, 0.1766], ["N", 0.5, 0.5, 0.1766], ["N", 0.6667, 0.8333, 0.1766], ["N", 0.5, 0.0, 0.1766], ["N", 0.6667, 0.3333, 0.1766], ["N", 0.8333, 0.6667, 0.1766], ["N", 0.8333, 0.1667, 0.1766], ["Ga", 0.0, 0.5, 0.2176], ["Ga", 0.1667, 0.8333, 0.2176], ["Ga", 0.0, 0.0, 0.2176], ["Ga", 0.1667, 0.3333, 0.2176], ["Ga", 0.3333, 0.6667, 0.2176], ["Ga", 0.3333, 0.1667, 0.2176], ["Ga", 0.5, 0.5, 0.2176], ["Ga", 0.6667, 0.8333, 0.2176], ["Ga", 0.5, 0.0, 0.2176], ["Ga", 0.6667, 0.3333, 0.2176], ["Ga", 0.8333, 0.6667, 0.2176], ["Ga", 0.8333, 0.1667, 0.2176], ["N", 0.1667, 0.6667, 0.231], ["N", 0.3333, 1.0, 0.231], ["N", 0.1667, 0.1667, 0.231], ["N", 0.3333, 0.5, 0.231], ["N", 0.5, 0.8333, 0.231], ["N", 0.5, 0.3333, 0.231], ["N", 0.6667, 0.6667, 0.231], ["N", 0.8333, 1.0, 0.231], ["N", 0.6667, 0.1667, 0.231], ["N", 0.8333, 0.5, 0.231], ["N", 0.0, 0.8333, 0.231], ["N", 1.0, 0.3333, 0.231], ["H", 0.3333, 1.0, 0.2523], ["H", 0.1667, 0.1667, 0.2523], ["H", 0.3333, 0.5, 0.2523], ["H", 0.5, 0.8333, 0.2523], ["H", 0.6667, 0.6667, 0.2523], ["H", 0.6667, 0.1667, 0.2523], ["H", 0.8333, 0.5, 0.2523], ["H", 0.0, 0.8333, 0.2523], ["H", 1.0, 0.3333, 0.2523], ["O", 0.4676, 0.8298, 0.6819], ["O", 0.9366, 0.125, 0.7395], ["O", 0.2202, 0.0143, 0.7908], ["O", 0.4956, 0.4929, 0.9615], ["Ho", 0.5412, 0.0724, 0.8711], ["O", 0.6544, 0.3366, 0.6255], ["O", 0.4641, 0.084, 0.8309], ["O", 0.6531, 0.502, 0.7495], ["O", 0.9726, 0.3239, 0.682], ["O", 0.9258, 0.0507, 0.8547], ["O", 0.2114, 0.5689, 0.9094], ["Zn", 0.3693, 0.4331, 0.7056], ["Zn", 0.4536, 0.4539, 0.7614], ["O", 0.7096, 0.4539, 0.911], ["Ho", 0.7943, 0.614, 0.7099], ["O", 0.968, 0.8096, 0.6827], ["Ho", 0.0339, 0.1721, 0.9365], ["Zn", 0.6704, 0.5085, 0.6447], ["O", 0.0966, 0.9734, 0.7363], ["Ho", 0.3304, 0.955, 0.9332], ["Zn", 0.9284, 0.3035, 0.7199], ["Ho", 0.5036, 0.6736, 0.6551], ["Zn", 0.9887, 0.6756, 0.6521], ["O", 0.9974, 0.3962, 0.7566], ["Ho", 0.9705, 0.8293, 0.9351], ["O", 0.3241, 0.2964, 0.7373], ["O", 0.6081, 0.9227, 0.8531], ["O", 0.4379, 0.3444, 0.6786], ["O", 0.763, 0.2154, 0.8889], ["O", 0.3331, 0.6705, 0.6263], ["O", 0.4398, 0.5927, 0.7352], ["O", 0.5097, 0.5106, 0.6266], ["Zn", 0.9288, 0.6909, 0.8332], ["O", 0.7868, 0.7424, 0.8467], ["O", 0.4321, 0.47, 0.9021], ["O", 0.8208, 0.9927, 0.6709], ["O", 0.2379, 0.1894, 0.8412], ["Ho", 0.6529, 0.5757, 0.8811], ["Zn", 0.6595, 0.3353, 0.7516], ["Zn", 0.8793, 0.8895, 0.8786], ["Zn", 0.1325, 0.1744, 0.7378], ["Zn", 0.5903, 0.1079, 0.7968], ["O", 0.9769, 0.4972, 0.9602], ["O", 0.7534, 0.0903, 0.7967], ["Ho", 0.4468, 0.7642, 0.7641], ["O", 0.4084, 0.448, 0.801], ["O", 0.0532, 0.0189, 0.9054], ["O", 0.9841, 0.6623, 0.7315], ["O", 0.1838, 0.3464, 0.628], ["Zn", 0.3277, 0.5506, 0.8145], ["Zn", 0.786, 0.9456, 0.7615], ["O", 0.3758, 0.8723, 0.888], ["O", 0.828, 0.6665, 0.9634], ["O", 0.5079, 0.0053, 0.6245], ["O", 0.7834, 0.7578, 0.9066], ["Zn", 0.8666, 0.2176, 0.7697], ["Zn", 0.3238, 0.1644, 0.6975], ["Ho", 0.2919, 0.89, 0.8132], ["Ho", 0.7561, 0.91, 0.8231], ["Ho", 0.9243, 0.9566, 0.7062], ["Ho", 0.3451, 0.5376, 0.94], ["Zn", 0.4453, 0.7705, 0.8658], ["O", 0.8502, 0.1638, 0.9585], ["O", 0.8431, 0.1809, 0.6267], ["O", 0.1285, 0.8081, 0.8428], ["Ho", 0.139, 0.6776, 0.8772], ["O", 0.1855, 0.3464, 0.9605], ["O", 0.1572, 0.8362, 0.9633], ["O", 0.6442, 0.7707, 0.7867], ["Ho", 0.6874, 0.1833, 0.9368], ["O", 0.3134, 0.5915, 0.8534], ["O", 0.5178, 0.007, 0.9593], ["O", 0.441, 0.9515, 0.7764], ["O", 0.6246, 0.9089, 0.7355], ["O", 0.009, 0.009, 0.6271], ["Ho", 0.4502, 0.2868, 0.8226], ["Ho", 0.0174, 0.1849, 0.656], ["Ho", 0.8209, 0.3394, 0.6548], ["O", 0.1095, 0.7659, 0.9138], ["O", 0.9913, 0.9977, 0.9627], ["Zn", 0.1663, 0.0013, 0.6432], ["O", 0.6633, 0.8395, 0.6266], ["Zn", 0.7496, 0.673, 0.774], ["O", 0.6015, 0.3771, 0.8557], ["Zn", 0.7684, 0.3937, 0.8758], ["O", 0.496, 0.1473, 0.9114], ["O", 0.3842, 0.0587, 0.7232], ["Zn", 0.9049, 0.1884, 0.8742], ["O", 0.2893, 0.9997, 0.6722], ["O", 0.2609, 0.7299, 0.7362], ["O", 0.1262, 0.1416, 0.6898], ["O", 0.6578, 0.3288, 0.9621], ["O", 0.3379, 0.1703, 0.6258], ["O", 0.6318, 0.146, 0.6708], ["Zn", 0.6091, 0.744, 0.7173], ["Zn", 0.3482, 0.3397, 0.6437], ["Zn", 0.1062, 0.0769, 0.8144], ["O", 0.7971, 0.7912, 0.7378], ["Zn", 0.8165, 0.5069, 0.9459], ["O", 0.2677, 0.6703, 0.7964], ["Ho", 0.1607, 0.8439, 0.7098], ["O", 0.1467, 0.8278, 0.625], ["O", 0.3216, 0.6916, 0.9626], ["Zn", 0.6807, 0.0155, 0.6459], ["Zn", 0.365, 0.0855, 0.7617], ["O", 0.3006, 0.5211, 0.6786], ["O", 0.9328, 0.6935, 0.7901], ["Zn", 0.2558, 0.4535, 0.8833], ["O", 0.3366, 0.1501, 0.9577], ["Ho", 0.49, 0.3322, 0.933], ["Ho", 0.3281, 0.8468, 0.6493], ["Zn", 0.8355, 0.8459, 0.6462], ["Zn", 0.1661, 0.5177, 0.6489], ["O", 0.6587, 0.6799, 0.6842], ["Ho", 0.5639, 0.0377, 0.7107], ["O", 0.0893, 0.2777, 0.892], ["O", 0.9253, 0.5491, 0.8608], ["Zn", 0.1329, 0.1361, 0.8739], ["O", 0.0031, 0.5048, 0.6284], ["O", 0.1554, 0.6853, 0.6757], ["O", 0.8328, 0.6825, 0.6274], ["O", 0.802, 0.5093, 0.6724], ["O", 0.9418, 0.9778, 0.7934], ["O", 0.7284, 0.2283, 0.7352], ["Ho", 0.0731, 0.6084, 0.7648], ["Zn", 0.1397, 0.6471, 0.9426], ["Zn", 0.2894, 0.6575, 0.7021], ["Zn", 0.0271, 0.8825, 0.7716], ["Zn", 0.4993, 0.1658, 0.6444], ["O", 0.5341, 0.2441, 0.7827]]}, "structure_after_r2scan": {"lattice_angstrom": [[9.567, 5.524, 0.0], [-9.567, 5.524, 0.0], [0.0, 0.0, 47.747]], "sites_fractional": [["Ga", 0.0008, 0.5017, 0.5896], ["Ga", 0.1624, 0.8317, 0.5867], ["Ga", 0.001, 0.0021, 0.5881], ["Ga", 0.1687, 0.3357, 0.5888], ["Ga", 0.3332, 0.6673, 0.5877], ["Ga", 0.3343, 0.1675, 0.5869], ["Ga", 0.5021, 0.5028, 0.5877], ["Ga", 0.6655, 0.8348, 0.5878], ["Ga", 0.5011, 0.0012, 0.5863], ["Ga", 0.6654, 0.3343, 0.5874], ["Ga", 0.8344, 0.6707, 0.5886], ["Ga", 0.8352, 0.1698, 0.5883], ["N", 0.1659, 0.666, 0.5744], ["N", 0.3321, 0.9996, 0.574], ["N", 0.1671, 0.1689, 0.5746], ["N", 0.3345, 0.501, 0.5747], ["N", 0.4996, 0.8332, 0.5739], ["N", 0.4998, 0.3355, 0.574], ["N", 0.6676, 0.669, 0.5745], ["N", 0.8339, 0.0019, 0.5749], ["N", 0.6688, 0.1693, 0.5741], ["N", 0.8346, 0.5029, 0.5753], ["N", 0.9982, 0.8355, 0.5739], ["N", 0.0027, 0.3363, 0.5751], ["Ga", 0.1663, 0.6661, 0.5336], ["Ga", 0.333, 0.9998, 0.5332], ["Ga", 0.1665, 0.1671, 0.5336], ["Ga", 0.3334, 0.4999, 0.5336], ["Ga", 0.4999, 0.833, 0.5332], ["Ga", 0.5001, 0.3338, 0.5332], ["Ga", 0.6671, 0.667, 0.5336], ["Ga", 0.8335, 0.0003, 0.5338], ["Ga", 0.6674, 0.1673, 0.5333], ["Ga", 0.8341, 0.5008, 0.534], ["Ga", 0.9993, 0.8335, 0.5333], ["Ga", 0.0006, 0.3341, 0.534], ["N", 0.0, 0.5, 0.5198], ["N", 0.1667, 0.8333, 0.5198], ["N", 0.0, 0.0, 0.5198], ["N", 0.1667, 0.3333, 0.5198], ["N", 0.3333, 0.6667, 0.5198], ["N", 0.3333, 0.1667, 0.5198], ["N", 0.5, 0.5, 0.5198], ["N", 0.6667, 0.8333, 0.5198], ["N", 0.5, 0.0, 0.5198], ["N", 0.6667, 0.3333, 0.5198], ["N", 0.8333, 0.6667, 0.5198], ["N", 0.8333, 0.1667, 0.5198], ["Ga", 0.0, 0.5, 0.4788], ["Ga", 0.1667, 0.8333, 0.4788], ["Ga", 0.0, 0.0, 0.4788], ["Ga", 0.1667, 0.3333, 0.4788], ["Ga", 0.3333, 0.6667, 0.4788], ["Ga", 0.3333, 0.1667, 0.4788], ["Ga", 0.5, 0.5, 0.4788], ["Ga", 0.6667, 0.8333, 0.4788], ["Ga", 0.5, 0.0, 0.4788], ["Ga", 0.6667, 0.3333, 0.4788], ["Ga", 0.8333, 0.6667, 0.4788], ["Ga", 0.8333, 0.1667, 0.4788], ["N", 0.1667, 0.6667, 0.4654], ["N", 0.3333, 1.0, 0.4654], ["N", 0.1667, 0.1667, 0.4654], ["N", 0.3333, 0.5, 0.4654], ["N", 0.5, 0.8333, 0.4654], ["N", 0.5, 0.3333, 0.4654], ["N", 0.6667, 0.6667, 0.4654], ["N", 0.8333, 1.0, 0.4654], ["N", 0.6667, 0.1667, 0.4654], ["N", 0.8333, 0.5, 0.4654], ["N", 0.0, 0.8333, 0.4654], ["N", 1.0, 0.3333, 0.4654], ["Ga", 0.1667, 0.6667, 0.4244], ["Ga", 0.3333, 1.0, 0.4244], ["Ga", 0.1667, 0.1667, 0.4244], ["Ga", 0.3333, 0.5, 0.4244], ["Ga", 0.5, 0.8333, 0.4244], ["Ga", 0.5, 0.3333, 0.4244], ["Ga", 0.6667, 0.6667, 0.4244], ["Ga", 0.8333, 1.0, 0.4244], ["Ga", 0.6667, 0.1667, 0.4244], ["Ga", 0.8333, 0.5, 0.4244], ["Ga", 0.0, 0.8333, 0.4244], ["Ga", 1.0, 0.3333, 0.4244], ["N", 0.0, 0.5, 0.411], ["N", 0.1667, 0.8333, 0.411], ["N", 0.0, 0.0, 0.411], ["N", 0.1667, 0.3333, 0.411], ["N", 0.3333, 0.6667, 0.411], ["N", 0.3333, 0.1667, 0.411], ["N", 0.5, 0.5, 0.411], ["N", 0.6667, 0.8333, 0.411], ["N", 0.5, 0.0, 0.411], ["N", 0.6667, 0.3333, 0.411], ["N", 0.8333, 0.6667, 0.411], ["N", 0.8333, 0.1667, 0.411], ["Ga", 0.0, 0.5, 0.3701], ["Ga", 0.1667, 0.8333, 0.3701], ["Ga", 0.0, 0.0, 0.3701], ["Ga", 0.1667, 0.3333, 0.3701], ["Ga", 0.3333, 0.6667, 0.3701], ["Ga", 0.3333, 0.1667, 0.3701], ["Ga", 0.5, 0.5, 0.3701], ["Ga", 0.6667, 0.8333, 0.3701], ["Ga", 0.5, 0.0, 0.3701], ["Ga", 0.6667, 0.3333, 0.3701], ["Ga", 0.8333, 0.6667, 0.3701], ["Ga", 0.8333, 0.1667, 0.3701], ["N", 0.1667, 0.6667, 0.3566], ["N", 0.3333, 1.0, 0.3566], ["N", 0.1667, 0.1667, 0.3566], ["N", 0.3333, 0.5, 0.3566], ["N", 0.5, 0.8333, 0.3566], ["N", 0.5, 0.3333, 0.3566], ["N", 0.6667, 0.6667, 0.3566], ["N", 0.8333, 1.0, 0.3566], ["N", 0.6667, 0.1667, 0.3566], ["N", 0.8333, 0.5, 0.3566], ["N", 0.0, 0.8333, 0.3566], ["N", 1.0, 0.3333, 0.3566], ["H", 0.3333, 1.0, 0.3353], ["H", 0.1667, 0.1667, 0.3353], ["H", 0.3333, 0.5, 0.3353], ["H", 0.5, 0.8333, 0.3353], ["H", 0.6667, 0.6667, 0.3353], ["H", 0.6667, 0.1667, 0.3353], ["H", 0.8333, 0.5, 0.3353], ["H", 0.0, 0.8333, 0.3353], ["H", 1.0, 0.3333, 0.3353], ["Ga", 0.9958, 0.4976, 0.9987], ["Ga", 0.1653, 0.8327, 0.0007], ["Ga", 0.0012, 0.9973, 0.0003], ["Ga", 0.1699, 0.3337, 0.9991], ["Ga", 0.3289, 0.6687, 0.0003], ["Ga", 0.3318, 0.1605, 0.9962], ["Ga", 0.4994, 0.496, 0.9993], ["Ga", 0.6666, 0.8319, 0.007], ["Ga", 0.5018, 0.9998, 0.9978], ["Ga", 0.6635, 0.3305, 0.0008], ["Ga", 0.8347, 0.6658, 0.0008], ["Ga", 0.8374, 0.1662, 0.9976], ["N", 0.1615, 0.6634, 0.0138], ["N", 0.3368, 0.9996, 0.0128], ["N", 0.1692, 0.1662, 0.0124], ["N", 0.3345, 0.5021, 0.0128], ["N", 0.4997, 0.8338, 0.0133], ["N", 0.4958, 0.3282, 0.013], ["N", 0.6651, 0.6638, 0.0137], ["N", 0.834, 0.0004, 0.0134], ["N", 0.67, 0.1646, 0.0122], ["N", 0.8304, 0.4966, 0.0138], ["N", 0.9991, 0.8326, 0.0145], ["N", 0.0013, 0.3322, 0.0122], ["Ga", 0.1651, 0.6659, 0.0543], ["Ga", 0.3341, 0.001, 0.0536], ["Ga", 0.1684, 0.1672, 0.0535], ["Ga", 0.3332, 0.5, 0.0538], ["Ga", 0.498, 0.8339, 0.0548], ["Ga", 0.4986, 0.3316, 0.0538], ["Ga", 0.6663, 0.6643, 0.055], ["Ga", 0.8355, 0.0025, 0.0548], ["Ga", 0.6673, 0.1661, 0.0535], ["Ga", 0.8334, 0.4993, 0.0543], ["Ga", 0.0003, 0.8334, 0.0547], ["Ga", 0.0004, 0.3336, 0.0535], ["N", 0.0, 0.5, 0.0678], ["N", 0.1667, 0.8333, 0.0678], ["N", 0.0, 0.0, 0.0678], ["N", 0.1667, 0.3333, 0.0678], ["N", 0.3333, 0.6667, 0.0678], ["N", 0.3333, 0.1667, 0.0678], ["N", 0.5, 0.5, 0.0678], ["N", 0.6667, 0.8333, 0.0678], ["N", 0.5, 0.0, 0.0678], ["N", 0.6667, 0.3333, 0.0678], ["N", 0.8333, 0.6667, 0.0678], ["N", 0.8333, 0.1667, 0.0678], ["Ga", 0.0, 0.5, 0.1088], ["Ga", 0.1667, 0.8333, 0.1088], ["Ga", 0.0, 0.0, 0.1088], ["Ga", 0.1667, 0.3333, 0.1088], ["Ga", 0.3333, 0.6667, 0.1088], ["Ga", 0.3333, 0.1667, 0.1088], ["Ga", 0.5, 0.5, 0.1088], ["Ga", 0.6667, 0.8333, 0.1088], ["Ga", 0.5, 0.0, 0.1088], ["Ga", 0.6667, 0.3333, 0.1088], ["Ga", 0.8333, 0.6667, 0.1088], ["Ga", 0.8333, 0.1667, 0.1088], ["N", 0.1667, 0.6667, 0.1222], ["N", 0.3333, 1.0, 0.1222], ["N", 0.1667, 0.1667, 0.1222], ["N", 0.3333, 0.5, 0.1222], ["N", 0.5, 0.8333, 0.1222], ["N", 0.5, 0.3333, 0.1222], ["N", 0.6667, 0.6667, 0.1222], ["N", 0.8333, 1.0, 0.1222], ["N", 0.6667, 0.1667, 0.1222], ["N", 0.8333, 0.5, 0.1222], ["N", 0.0, 0.8333, 0.1222], ["N", 1.0, 0.3333, 0.1222], ["Ga", 0.1667, 0.6667, 0.1632], ["Ga", 0.3333, 1.0, 0.1632], ["Ga", 0.1667, 0.1667, 0.1632], ["Ga", 0.3333, 0.5, 0.1632], ["Ga", 0.5, 0.8333, 0.1632], ["Ga", 0.5, 0.3333, 0.1632], ["Ga", 0.6667, 0.6667, 0.1632], ["Ga", 0.8333, 1.0, 0.1632], ["Ga", 0.6667, 0.1667, 0.1632], ["Ga", 0.8333, 0.5, 0.1632], ["Ga", 0.0, 0.8333, 0.1632], ["Ga", 1.0, 0.3333, 0.1632], ["N", 0.0, 0.5, 0.1766], ["N", 0.1667, 0.8333, 0.1766], ["N", 0.0, 0.0, 0.1766], ["N", 0.1667, 0.3333, 0.1766], ["N", 0.3333, 0.6667, 0.1766], ["N", 0.3333, 0.1667, 0.1766], ["N", 0.5, 0.5, 0.1766], ["N", 0.6667, 0.8333, 0.1766], ["N", 0.5, 0.0, 0.1766], ["N", 0.6667, 0.3333, 0.1766], ["N", 0.8333, 0.6667, 0.1766], ["N", 0.8333, 0.1667, 0.1766], ["Ga", 0.0, 0.5, 0.2176], ["Ga", 0.1667, 0.8333, 0.2176], ["Ga", 0.0, 0.0, 0.2176], ["Ga", 0.1667, 0.3333, 0.2176], ["Ga", 0.3333, 0.6667, 0.2176], ["Ga", 0.3333, 0.1667, 0.2176], ["Ga", 0.5, 0.5, 0.2176], ["Ga", 0.6667, 0.8333, 0.2176], ["Ga", 0.5, 0.0, 0.2176], ["Ga", 0.6667, 0.3333, 0.2176], ["Ga", 0.8333, 0.6667, 0.2176], ["Ga", 0.8333, 0.1667, 0.2176], ["N", 0.1667, 0.6667, 0.231], ["N", 0.3333, 1.0, 0.231], ["N", 0.1667, 0.1667, 0.231], ["N", 0.3333, 0.5, 0.231], ["N", 0.5, 0.8333, 0.231], ["N", 0.5, 0.3333, 0.231], ["N", 0.6667, 0.6667, 0.231], ["N", 0.8333, 1.0, 0.231], ["N", 0.6667, 0.1667, 0.231], ["N", 0.8333, 0.5, 0.231], ["N", 0.0, 0.8333, 0.231], ["N", 1.0, 0.3333, 0.231], ["H", 0.3333, 1.0, 0.2523], ["H", 0.1667, 0.1667, 0.2523], ["H", 0.3333, 0.5, 0.2523], ["H", 0.5, 0.8333, 0.2523], ["H", 0.6667, 0.6667, 0.2523], ["H", 0.6667, 0.1667, 0.2523], ["H", 0.8333, 0.5, 0.2523], ["H", 0.0, 0.8333, 0.2523], ["H", 1.0, 0.3333, 0.2523], ["O", 0.4655, 0.8256, 0.6815], ["O", 0.9341, 0.1161, 0.7399], ["O", 0.2162, 0.9928, 0.7907], ["O", 0.4934, 0.4858, 0.9612], ["Ho", 0.5402, 0.0596, 0.8714], ["O", 0.6532, 0.3326, 0.626], ["O", 0.4637, 0.0753, 0.8316], ["O", 0.6515, 0.494, 0.749], ["O", 0.9692, 0.3174, 0.6821], ["O", 0.924, 0.0405, 0.8549], ["O", 0.2124, 0.5625, 0.9091], ["Zn", 0.3703, 0.4277, 0.7054], ["Zn", 0.4505, 0.444, 0.7611], ["O", 0.7076, 0.4439, 0.9108], ["Ho", 0.7951, 0.6084, 0.7101], ["O", 0.9666, 0.8016, 0.6835], ["Ho", 0.0296, 0.1659, 0.9363], ["Zn", 0.668, 0.5041, 0.6455], ["O", 0.0931, 0.9635, 0.736], ["Ho", 0.3317, 0.9514, 0.9327], ["Zn", 0.9222, 0.2931, 0.7201], ["Ho", 0.5029, 0.6716, 0.6554], ["Zn", 0.9861, 0.6695, 0.6525], ["O", 0.9943, 0.3889, 0.7568], ["Ho", 0.9749, 0.827, 0.9349], ["O", 0.3223, 0.2884, 0.7365], ["O", 0.6068, 0.9113, 0.8533], ["O", 0.4349, 0.3344, 0.6785], ["O", 0.7598, 0.2033, 0.889], ["O", 0.332, 0.6674, 0.6266], ["O", 0.4376, 0.5839, 0.7352], ["O", 0.5072, 0.5077, 0.6272], ["Zn", 0.9291, 0.6806, 0.8329], ["O", 0.7854, 0.7317, 0.8467], ["O", 0.4344, 0.4652, 0.9021], ["O", 0.8208, 0.9869, 0.6711], ["O", 0.2391, 0.1761, 0.8409], ["Ho", 0.6546, 0.5675, 0.8811], ["Zn", 0.6558, 0.3257, 0.7517], ["Zn", 0.8813, 0.8794, 0.8785], ["Zn", 0.1305, 0.1644, 0.7372], ["Zn", 0.5926, 0.0987, 0.7974], ["O", 0.9775, 0.4956, 0.96], ["O", 0.7562, 0.0816, 0.7973], ["Ho", 0.443, 0.7542, 0.7639], ["O", 0.4061, 0.4353, 0.801], ["O", 0.0535, 0.0138, 0.9059], ["O", 0.9837, 0.6554, 0.7315], ["O", 0.1793, 0.3404, 0.6283], ["Zn", 0.3276, 0.5418, 0.8141], ["Zn", 0.7801, 0.937, 0.7615], ["O", 0.3752, 0.8639, 0.8883], ["O", 0.8309, 0.6653, 0.9631], ["O", 0.5031, 0.0009, 0.6248], ["O", 0.7901, 0.7466, 0.9066], ["Zn", 0.8741, 0.2107, 0.771], ["Zn", 0.322, 0.1565, 0.6983], ["Ho", 0.2945, 0.8797, 0.8139], ["Ho", 0.7559, 0.8983, 0.8232], ["Ho", 0.9226, 0.9483, 0.7063], ["Ho", 0.3421, 0.528, 0.9397], ["Zn", 0.4441, 0.7591, 0.8668], ["O", 0.8479, 0.1594, 0.9582], ["O", 0.8416, 0.1769, 0.6271], ["O", 0.1292, 0.7986, 0.8431], ["Ho", 0.1384, 0.6702, 0.8773], ["O", 0.182, 0.3391, 0.9599], ["O", 0.1609, 0.8349, 0.963], ["O", 0.642, 0.7624, 0.7868], ["Ho", 0.6848, 0.1789, 0.9365], ["O", 0.3091, 0.5828, 0.8531], ["O", 0.5168, 0.0035, 0.959], ["O", 0.443, 0.9415, 0.7775], ["O", 0.6192, 0.8992, 0.7353], ["O", 0.008, 0.0061, 0.6274], ["Ho", 0.4513, 0.2779, 0.8229], ["Ho", 0.014, 0.1792, 0.6565], ["Ho", 0.8185, 0.3338, 0.6552], ["O", 0.1106, 0.7609, 0.9136], ["O", 0.9919, 0.9947, 0.9624], ["Zn", 0.1652, 0.9971, 0.6435], ["O", 0.6601, 0.8356, 0.6268], ["Zn", 0.7476, 0.6643, 0.7738], ["O", 0.6031, 0.3744, 0.8554], ["Zn", 0.7682, 0.3834, 0.8754], ["O", 0.4954, 0.1409, 0.911], ["O", 0.3809, 0.0461, 0.7236], ["Zn", 0.9037, 0.1788, 0.8743], ["O", 0.2868, 0.9934, 0.6725], ["O", 0.2591, 0.7226, 0.7366], ["O", 0.1206, 0.133, 0.6902], ["O", 0.658, 0.325, 0.9617], ["O", 0.3358, 0.1666, 0.6259], ["O", 0.6311, 0.1408, 0.6711], ["Zn", 0.6079, 0.7348, 0.7177], ["Zn", 0.3452, 0.3356, 0.644], ["Zn", 0.1075, 0.0611, 0.8143], ["O", 0.7952, 0.7837, 0.7377], ["Zn", 0.8165, 0.5049, 0.9453], ["O", 0.267, 0.6622, 0.7962], ["Ho", 0.1596, 0.8363, 0.7101], ["O", 0.1456, 0.824, 0.6252], ["O", 0.3226, 0.6837, 0.9622], ["Zn", 0.6777, 0.0114, 0.6465], ["Zn", 0.3667, 0.0705, 0.7624], ["O", 0.3022, 0.5168, 0.6784], ["O", 0.9299, 0.6802, 0.7897], ["Zn", 0.2539, 0.4462, 0.8831], ["O", 0.3397, 0.1477, 0.9575], ["Ho", 0.4908, 0.3275, 0.9325], ["Ho", 0.3254, 0.8416, 0.6496], ["Zn", 0.8323, 0.842, 0.6463], ["Zn", 0.1639, 0.5123, 0.6493], ["O", 0.6571, 0.6728, 0.6841], ["Ho", 0.562, 0.031, 0.7107], ["O", 0.0888, 0.2699, 0.8917], ["O", 0.9272, 0.5378, 0.8605], ["Zn", 0.1313, 0.1276, 0.8734], ["O", 0.9996, 0.4996, 0.6287], ["O", 0.1551, 0.6797, 0.676], ["O", 0.8304, 0.6789, 0.6277], ["O", 0.8012, 0.5037, 0.6728], ["O", 0.9407, 0.9653, 0.7941], ["O", 0.7238, 0.2192, 0.7345], ["Ho", 0.071, 0.6008, 0.7649], ["Zn", 0.1417, 0.6431, 0.9422], ["Zn", 0.2882, 0.6515, 0.7021], ["Zn", 0.0233, 0.8707, 0.7713], ["Zn", 0.4966, 0.1616, 0.6452], ["O", 0.5327, 0.2334, 0.7833]]}, "definitions": "The barrier for holes is the channel's valence edge less the insulator's, and that for electrons is the insulator's conduction edge less the channel's. By our own rule, the glass's valence edge passes over one filled level for every 20 anions, which in oxides usually puts it 0.2 to 0.7 eV under the highest, and with nitrogen can put it further. Its conduction edge passes over up to as many empty levels that are spread over fewer than ten atoms.", "run_times": ["r²SCAN and HSE06 on the channel's crystal in our DFT code (4 atoms): 11 s on 16 vCPUs (Intel Xeon).", "melt, quench and vibrations of the glass with PET-MAD, 6 runs (121 atoms): 2,553 to 4,402 s each on 4 vCPUs (AMD EPYC).", "r²SCAN relaxation of the glass in our DFT code, 6 runs (121 atoms): 184 to 1,174 s each on 16 vCPUs (AMD EPYC, Intel Xeon).", "levels of the glass in our DFT code, once with HSE06 and twice with dielectric-dependent PBE0, 6 runs (121 atoms): 358 to 782 s each on 16 vCPUs (AMD EPYC, Intel Xeon).", "melt and quench of the insulator on the channel with PET-MAD, 10 runs (298 atoms): 1,143 to 1,943 s each on 16 vCPUs (AMD EPYC).", "r²SCAN relaxation of the stack in our DFT code, 10 runs (388 atoms): 489 to 1,181 s each on 16 vCPUs (AMD EPYC, Intel Xeon)."]}